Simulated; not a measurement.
{"formula": "Sr2CaBN3", "space_group": "P4/mmm", "property": "point defect", "of": {"defect": "Si on B's site"}, "method": {"name": "HSE06 supercell at one k-point, with the atoms held where r²SCAN left them after a search in PBEsol, and corrected for its size", "program": "VASP 6.6.1, with our DFT code for the band gap and the permittivities, and pydefect 0.10.1 for the correction"}, "notes": ["Charges from +1 to −3 were calculated, in a supercell of 56 atoms whose images lie 10.5 Å apart. There, at one mean-value k-point, away from Γ, VASP relaxed twelve defect structures with PBEsol, and then, with r²SCAN, the best at each charge that the defect held. A relaxation stops, often at its first step in the second functional, once it is predicted to gain under 4 meV more in the first or 8 meV in the second, and that gain is counted. One that runs out of steps may have up to 50 meV left. The size correction (after Kumagai and Oba) uses a static permittivity of 24 to 124 by axis.", "Only the nearest neighbours are listed, so longer bonds may be left out.", "The remaining notes are on the crystal's structure and ground state.", "The gap in r²SCAN is typically 20 to 30% too narrow, by our tests."], "caution": "Some of these results are doubtful; see the notes after them.", "structure": {"cell": {"a": 3.716, "c": 8.379}, "sites": [["Sr", "2g", 0, 0, 0.2849], ["Ca", "1c", 0.5, 0.5, 0], ["B", "1d", 0.5, 0.5, 0.5], ["N", "1a", 0, 0, 0], ["N", "2h", 0.5, 0.5, 0.3392]], "relaxed_in": "r²SCAN", "starting_structure": "a calculated one, made by putting other elements into a structure from the Materials Project or the Crystallography Open Database and relaxing it with the learned potential PET-OMat"}, "values": {"host_band_gap_eV": 1.7, "stable_charges": [0, -1, -2], "further_charges_may_be_stable": true, "transition_levels": [{"charges": "0/-1", "above_valence_band_eV": 0.34, "below_conduction_band_eV": 1.35}, {"charges": "-1/-2", "above_valence_band_eV": 1.67, "below_conduction_band_eV": 0.03}]}, "ground_state": {"method": "r²SCAN", "program": "our DFT code", "energy_above_hull_meV_per_atom": 18, "magnetic_order": "none"}, "notes_on_the_results": {"notes": ["VASP then ran HSE06 on four of the defect's structures and on the perfect cell, with the atoms held. Those are the states that were stable in r²SCAN or might become so, and the hybrid hasn't tested any other charge. The valence-band top is the perfect cell's highest level, moved by r²SCAN's step from its k-point to the true top, and the gap of 1.7 eV is HSE06's by our DFT code.", "As the Fermi level rises through the gap, the defect's charge goes from 0 to −1, then −2. (0/−1) lies 0.34 eV above the valence-band top and 1.35 eV below the conduction-band bottom. (−1/−2) lies 1.67 eV above the valence-band top and 0.03 eV below the conduction-band bottom. No positive state was found to be stable in the gap.", "Counting from the valence-band top, the study from r²SCAN's energies, in the same gap, has (0/−1) at 0.48 eV; (−1/−2) at 1.61 eV.", "At a charge of 0, with one unpaired electron and 69% of the atoms' spin on two N and one Si, it has 2 N at 1.64 Å, where B had 2 N at 1.35 Å, and lies 0.4 Å off the site. At a charge of −1, it has 2 N at 1.68 Å, where B had 2 N at 1.35 Å, and lies 0.4 Å off the site. At a charge of −2, with one unpaired electron and 48% of the atoms' spin on one Si and two N, it has 2 N at 1.73 Å, where B had 2 N at 1.35 Å, and lies 0.4 Å off the site.", "That near the conduction-band bottom, and at so high a charge, (−1/−2) may not lie in the gap at all, given the error of the correction for the cell's size.", "The study in r²SCAN has this doubt. By a count of its electrons it could be a donor, but no run at a positive charge gave a state that is counted. r²SCAN's valence band lies above HSE06's, and may cover a donor level. So any level near that band may be wrong, and a positive charge may be stable."], "on_the_method": {"known_error": "Twenty donors' levels were 0.13 eV from measured ones on average, but the eight deeper than 0.1 eV were 0.3 off and the worst 1.2."}}, "run_times": {"this_property": ["Our DFT code, r²SCAN single point (7 atoms, 72 k-points): 5 s on 4 vCPUs (AMD EPYC).", "Our DFT code, HSE06 single point with band energies (7 atoms, 128 k-points, bands at 1 k-point): 24 s on 16 vCPUs (AMD EPYC).", "Our DFT code, r²SCAN single point with band energies (7 atoms, 216 k-points, bands at 4 k-points): 5 s on 4 vCPUs (AMD EPYC).", "Our DFT code, r²SCAN DFPT Γ-point phonons, permittivity and Born charges with their ground state (7 atoms, 196 k-points, further k-points of its own for the field's response): 16 s on 16 vCPUs (AMD EPYC).", "Our DFT code, r²SCAN DFPT Γ-point phonons with their ground state (7 atoms, 768 k-points): 27 s on 16 vCPUs (AMD EPYC).", "pydefect, finite-size charge corrections, 21 runs: 2 to 4 s each on 4 vCPUs, summing to 56 s.", "Its runs, timed or not, include those on the perfect crystal, and the semilocal search for the defect's structures."]}}